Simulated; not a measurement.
{"formula": "ScRh3B", "space_group": "Pm-3m", "property": "vacancy", "of": {"defect": "Sc vacancy", "charge": 0}, "method": {"name": "r²SCAN supercell, relaxed in a fixed cell", "program": "dft", "known_error": "In 25 pure metals the vacancy's energy was 0.3 eV from the measured one on average and up to 1.1 eV off; no alloy or metallic compound was checked, and of magnetic compounds only two oxides, whose O vacancies were 0.3 and 0.9 eV too high."}, "notes": ["It is in a supercell of 60 atoms that repeats every 10.0 Å.", "In the compound the chemical potential of Sc is at most its element's, and wherever it is lower, the vacancy costs less by as much."], "caution": "Some of these results are doubtful; see the notes after them.", "structure": {"cell": {"a": 4.091}, "sites": [["Sc", "1a", 0, 0, 0], ["Rh", "3c", 0, 0.5, 0.5], ["B", "1b", 0.5, 0.5, 0.5]], "relaxed_in": "r²SCAN", "starting_structure": "a measured one from the Crystallography Open Database"}, "values": {"formation_energy_with_its_atom_put_in_its_element_eV": 5.66, "the_same_with_no_atom_moved_eV": 6.05, "element_as": "hcp Sc (space group P6_3/mmc, ferromagnetic in r²SCAN, unlike the real metal; the moments lower that metal by about 40 meV per Sc atom)", "change_of_net_moment_muB": 0.0}, "ground_state": {"method": "r²SCAN", "program": "dft", "energy_above_hull_meV_per_atom": 0, "magnetic_order": "none"}, "notes_on_the_results": {"notes": ["The energy with no atom moved is rough, since it adds the gain by relaxing as found on the relaxation's coarser k-points.", "Relaxing moves the nearest atoms: 12 Rh by between 1.54 Å inwards and 0.11 Å outwards. The distances that shorten by 0.4 Å or more, to under 3.6 Å, are 2 Rh–Rh from 4.09 to 3.07 Å, 6 B–Sc from 3.54 to 3.07 Å and 1 B–B from 4.09 to 2.56 Å. Further out, 2 B move by 0.8 Å.", "The final run's finer k-points raised the vacancy's energy by 0.08 eV, which is included. A learned potential (PET-OMat) gave DFT its first guess. It also pushed the atoms around this vacancy to look for other minima, and the lowest that it reached in that way led DFT to the form that counts. Such a search can miss a still lower one. Also relaxed: the same site from its first guess, 0.30 eV higher (its largest move is Rh's 0.04 Å). That comparison is only on the relaxation's coarser k-points."]}, "run_times": {"this_property": ["The learned potential PET-OMat, relaxations of a supercell with a vacancy (59 atoms, 1 defect position): 37 s on 16 vCPUs (AMD EPYC).", "r²SCAN relaxation in a fixed cell, 4 runs (3×3×3 k-mesh): from 27 s (59 atoms, 4 steps) to 1.8 min (60 atoms, 8 steps) on 16 vCPUs (AMD EPYC), summing to 4.2 min.", "r²SCAN single point, 8 runs (59 atoms): from 20 s (3×3×3 k-mesh) to 3.6 min (3×3×3 k-mesh, spin-polarised) on 16 vCPUs (AMD EPYC), summing to 15 min.", "r²SCAN single point, 2 runs (5 atoms): 8 s (324 k-points) and 30 s (2,304 k-points) on 4 vCPUs (AMD EPYC).", "Together these used 5.4 vCPU-hours.", "Its runs, timed or not, include those on the perfect crystal, but not any shared ones behind its element's energy."]}}